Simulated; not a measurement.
{"property": "core-level binding energies and their shifts (XPS)", "surface": "Ru(0001), with a quarter layer of O in hcp hollows (2×2)", "species": "BCl3 (boron trichloride), adsorbed whole. Its B is bonded to 1 Ru of the surface; 1 of its Cl is bonded to 1 Ru of the surface; 1 of its Cl is bonded to 2 Ru of the surface.", "structure_from": "r²SCAN+rVV10 in our DFT code relaxed it, after a search with a learned potential. It's the lowest structure found in which the adsorbate stays whole, but the search also met a lower product of a reaction. In that functional it lies at -1.09 eV from the clean slab and the free adsorbate.", "series": ["Core levels after adsorption of chlorinating gases on Ru(0001), with a quarter layer of O in hcp hollows (2×2), changing the gas", "Core levels after adsorption of compounds of B on Ru(0001), with a quarter layer of O in hcp hollows (2×2), changing the ligands", "Core levels after adsorption of the compounds MCl3 on Ru(0001), with a quarter layer of O in hcp hollows (2×2), changing the central atom M", "Core levels after adsorption of BCl3 on metals with adsorbed O, changing the metal, with its usual cover of O", "Core levels after adsorption of BCl3 on the metals, nitrides and oxides that meet in selective deposition, changing the surface", "Core levels after adsorption of BCl3 on Ru(0001), changing how the surface is ended"], "slab": "The slab was cut from the bulk crystal, with 4 atomic layers. The lowest 2 are held at the bulk's places. Here its cell has 64 Ru, 4 O, B and 3 Cl in all, on 1.01 nm², which makes 0.99 of the added species per nm².", "definition": "A binding energy is the energy that takes one electron out of that atom's core shell, with the other electrons relaxed and the nuclei held, as in the main line of an X-ray photoelectron spectrum (XPS). It counts from the Fermi level. For a shift from a gas, the clean face's work function is added. A shift is this line less the other, so that a positive one is a higher binding energy. Its initial-state part is the change in the depth of the shell's Kohn–Sham level without a hole, and its final-state part is the rest, which is negative where the hole is better screened. Satellites, multiplets and vibrations are left out.", "method": "Plane-wave PAW DFT in VASP 6.6.1, in r²SCAN, RPBE and PBEsol, all on that one structure, with a cutoff of 450 eV, real-space projectors, Gaussian smearing of 0.15 eV, a shifted 3×3 mesh, and the Coulomb kernel cut off across the vacuum. The PAW files are Ru, O, B and Cl_GW. Each energy is the difference of two self-consistent total energies, with and without the hole (ΔSCF). The hole is spherical and has no spin, and the rest of the core is frozen. The runs have no spin. The electron goes to the Fermi level. Our own classical correction, for a charge and its mirror image with the calculated dipole, takes out the repulsion of the hole's periodic images. Charges are Bader's, from critic2, and count the hole's own. They're only a rough guide to a shift, since a hole makes its atom's basin swell, and the border between two atoms of one element moves easily. So a species' gain of Bader electrons overstates what the hole draws from the slab, most of all where its atom is bonded to the surface. A bond here is a distance within about 0.4 Å of the sum of two covalent radii.", "scale": "The calculation gives only differences, so each functional is made to match one measured line of each element, which no shift depends on: B 1s at 199.98 eV in BCl3 gas (as given by Beach, 1985); Cl 2p3/2 at 207.39 eV in HCl gas (as given by Beach, 1985); Ru 3d5/2 at 280 eV from the Fermi level in ruthenium (as given by the X-Ray Data Booklet).", "known_errors": "Our lab check was on faces of metals, clean and with atoms or small molecules. r²SCAN missed 19 measured shifts of the substrate's own top atoms by 0.07 eV on average, or 20% of their mean size (RPBE by 0.06 eV and PBEsol by 0.06 eV), and by 0.1 at most, and had the right sign in 15 of the 15 of 0.2 eV or more. It missed 34 binding energies by 0.20 eV on average, or 0.05% (RPBE by 0.26 eV and PBEsol by 0.27 eV), and by 0.7 at most. In a change of those from one species or surface to another it missed by 0.29 eV, or 23% of the changes' mean size. That met our own marks. It had no case like this one, with such a species on this sort of substrate, so these values' errors may be larger. On the molecules by which we chose the PAW files, r²SCAN's shifts differed on average from those of all-electron PySCF, whose whole core relaxes, by 0.10 eV for B (3%; 5 molecules; 0.12 eV in the final-state part alone), 0.09 eV for Cl (3%; 7 molecules; 0.03 eV in the final-state part alone) and 0.34 eV for Ru (5%; 3 molecules; 0.07 eV in the final-state part alone). In tests on Al, Cu or Ru, a line moved by 0.02 eV on average and 0.07 at most with the holes twice as far apart, at the same coverage (6 holes, in PBEsol); by 0.01 eV on average and 0.02 at most with a finer k-mesh (6 holes, in PBEsol); by 0.04 eV on average and 0.14 at most with a cutoff of 600 eV and exact projectors (6 holes, in r²SCAN). At the top of a tall species the holes' distance moved one by 0.11 eV. No thicker slab of a metal was tested. No shift of a surface species from a free molecule was checked against measurements, and such a one also has the error of the face's vacuum level. The lines are for this coverage, and include the field of the species in the other cells. In three PBEsol tests outside metals, a quarter of the coverage moved a line by 0.14 to 0.37 eV, or 14 to 27% of the species' change to the vacuum level. A line also depends on its structure: bonds 0.02 Å shorter moved one molecule's Hf 4f by 0.22 eV.", "substrate": {"about": "Its own lines are of a hole in a supercell of 96 atoms of the bulk crystal, at the slab's calculated lattice. The scales' crystals have lattices of their own, so even a pure metal's line can differ a little from the one that sets its scale.", "binding_energy_eV": {"Ru 3d5/2": {"r²SCAN": 279.99, "RPBE": 280.0, "PBEsol": 279.99}}, "clean_face's_work_function_eV": {"r²SCAN": 5.21, "RPBE": 5.02, "PBEsol": 5.3}, "work_function_with_the_species_in_r²SCAN_eV": 5.4}, "lines": [{"line": "B 1s", "atom": "B1", "which_is": "B in BCl3, bonded to 3 Cl, and to Ru of the surface", "atoms_like_it_with_itself": 1, "bond_lengths_ang": {"Cl": [1.79, 1.92, 1.99], "surface Ru": [2.17]}, "height_over_the_clean_face's_outermost_heavy_atom_ang": 1.0, "binding_energy_eV": {"r²SCAN": 190.91, "RPBE": 191.22, "PBEsol": 191.17}, "shifts": [{"from": "free BCl3's B bonded to 3 Cl", "eV": {"r²SCAN": -3.86, "RPBE": -3.74, "PBEsol": -3.5}, "initial-state_part_in_r²SCAN_eV": -0.63, "final-state_part_in_r²SCAN_eV": -3.23}], "in_r²SCAN": {"bader_charge_without_and_with_the_hole_e": [1.44, 0.26], "species'_gain_of_bader_electrons_with_the_hole": 0.98, "correction_for_the_hole's_images_already_included_eV": -0.01}}, {"line": "Cl 2p3/2", "atom": "Cl2", "which_is": "Cl in BCl3, bonded to B, and to 2 Ru of the surface", "atoms_like_it_with_itself": 1, "bond_lengths_ang": {"B": [1.99], "surface Ru": [2.52, 2.66]}, "height_over_the_clean_face's_outermost_heavy_atom_ang": 1.1, "binding_energy_eV": {"r²SCAN": 199.04, "RPBE": 199.1, "PBEsol": 199.14}, "shifts": [{"from": "free BCl3's Cl bonded to B", "eV": {"r²SCAN": -2.62, "RPBE": -2.66, "PBEsol": -2.43}, "initial-state_part_in_r²SCAN_eV": 0.81, "final-state_part_in_r²SCAN_eV": -3.43}], "in_r²SCAN": {"bader_charge_without_and_with_the_hole_e": [-0.54, -0.04], "species'_gain_of_bader_electrons_with_the_hole": 0.63, "correction_for_the_hole's_images_already_included_eV": -0.02}}, {"line": "Cl 2p3/2", "atom": "Cl3", "which_is": "Cl in BCl3, bonded to B, and to Ru of the surface", "atoms_like_it_with_itself": 1, "bond_lengths_ang": {"B": [1.92], "surface Ru": [2.52]}, "height_over_the_clean_face's_outermost_heavy_atom_ang": 1.3, "binding_energy_eV": {"r²SCAN": 198.95, "RPBE": 199.01, "PBEsol": 199.02}, "shifts": [{"from": "free BCl3's Cl bonded to B", "eV": {"r²SCAN": -2.72, "RPBE": -2.75, "PBEsol": -2.54}, "initial-state_part_in_r²SCAN_eV": 0.32, "final-state_part_in_r²SCAN_eV": -3.04}], "in_r²SCAN": {"bader_charge_without_and_with_the_hole_e": [-0.59, -0.03], "species'_gain_of_bader_electrons_with_the_hole": 0.59, "correction_for_the_hole's_images_already_included_eV": -0.03}}, {"line": "Cl 2p3/2", "atom": "Cl4", "which_is": "Cl in BCl3, bonded to B", "atoms_like_it_with_itself": 1, "bond_lengths_ang": {"B": [1.79]}, "height_over_the_clean_face's_outermost_heavy_atom_ang": 2.3, "binding_energy_eV": {"r²SCAN": 198.7, "RPBE": 198.76, "PBEsol": 198.73}, "shifts": [{"from": "free BCl3's Cl bonded to B", "eV": {"r²SCAN": -2.97, "RPBE": -3.0, "PBEsol": -2.83}, "initial-state_part_in_r²SCAN_eV": -0.65, "final-state_part_in_r²SCAN_eV": -2.32}], "in_r²SCAN": {"bader_charge_without_and_with_the_hole_e": [-0.7, -0.02], "species'_gain_of_bader_electrons_with_the_hole": 0.58, "correction_for_the_hole's_images_already_included_eV": -0.1}}, {"line": "Ru 3d5/2", "atom": "Ru5", "which_is": "surface Ru bonded to O and 9 Ru, and to B of the species", "atoms_like_it_with_itself": 1, "bond_lengths_ang": {"O": [2.05], "Ru": "2.60 to 2.85", "species B": [2.17]}, "height_over_the_clean_face's_outermost_heavy_atom_ang": -1.1, "binding_energy_eV": {"r²SCAN": 279.92, "RPBE": 279.93, "PBEsol": 279.91}, "shifts": [{"from": "the substrate's own line", "eV": {"r²SCAN": -0.07, "RPBE": -0.07, "PBEsol": -0.08}, "initial-state_part_in_r²SCAN_eV": -0.11, "final-state_part_in_r²SCAN_eV": 0.04}], "in_r²SCAN": {"bader_charge_without_and_with_the_hole_e": [0.14, -0.2], "correction_for_the_hole's_images_already_included_eV": 0.0}}, {"line": "Ru 3d5/2", "atom": "Ru6", "which_is": "surface Ru bonded to O and 9 Ru, and to Cl of the species", "atoms_like_it_with_itself": 2, "bond_lengths_ang": {"O": [2.03], "Ru": "2.58 to 2.86", "species Cl": [2.52]}, "height_over_the_clean_face's_outermost_heavy_atom_ang": -1.1, "binding_energy_eV": {"r²SCAN": 280.11, "RPBE": 280.1, "PBEsol": 280.11}, "shifts": [{"from": "the substrate's own line", "eV": {"r²SCAN": 0.11, "RPBE": 0.11, "PBEsol": 0.12}, "initial-state_part_in_r²SCAN_eV": 0.18, "final-state_part_in_r²SCAN_eV": -0.07}], "in_r²SCAN": {"bader_charge_without_and_with_the_hole_e": [0.32, 0.0], "correction_for_the_hole's_images_already_included_eV": 0.0}}, {"line": "Ru 3d5/2", "atom": "Ru7", "which_is": "surface Ru bonded to 9 Ru, and to Cl of the species", "atoms_like_it_with_itself": 1, "bond_lengths_ang": {"Ru": "2.58 to 2.72", "species Cl": [2.52]}, "height_over_the_clean_face's_outermost_heavy_atom_ang": -1.2, "binding_energy_eV": {"r²SCAN": 279.59, "RPBE": 279.62, "PBEsol": 279.65}, "shifts": [{"from": "the substrate's own line", "eV": {"r²SCAN": -0.41, "RPBE": -0.37, "PBEsol": -0.34}, "initial-state_part_in_r²SCAN_eV": -0.36, "final-state_part_in_r²SCAN_eV": -0.05}], "in_r²SCAN": {"bader_charge_without_and_with_the_hole_e": [0.1, -0.19], "correction_for_the_hole's_images_already_included_eV": 0.0}}], "agreement_of_the_functionals": {"shifts_whose_sign_they_agree_on": 6, "shifts_whose_sign_they_disagree_on": 0, "other_shifts_within_0.1_eV_of_zero_in_one_or_more": 1, "their_mean_span": "0.15 eV, or 8% of the shifts' mean size"}, "clean_face's_top_atoms'_binding_energies_in_r²SCAN_eV": ["Ru bonded to O and 9 Ru, 1.1 Å deep: 280.10", "Ru bonded to 9 Ru, 1.2 Å deep: 279.49", "Ru bonded to 12 Ru, 3.2 Å deep: 280.20"], "structure": {"about": "In Å, with z along the outward normal. The atoms with lines are numbered, and the rest of the species and the slab's nearest atoms follow.", "cell_ang": [[10.788, 0.0, 0.0], [-5.394, 9.343, 0.0], [0.0, 0.0, 20.0]], "atoms": ["B1 0.00 0.00 0.00", "Cl2 1.62 -1.14 0.12", "Cl3 0.55 1.82 0.30", "Cl4 -1.10 -0.61 1.27", "Ru5 -0.64 0.00 -2.07", "Ru6 1.98 -0.01 -2.12", "Ru7 0.65 2.36 -2.15", "O 3.45 0.89 -1.03", "O -2.15 0.90 -1.00", "Ru 0.65 0.79 -4.20", "Ru 1.97 -1.50 -4.22", "Ru -0.71 3.17 -4.21", "Ru 2.01 3.17 -4.20", "Ru 0.66 -2.25 -2.10", "Ru -0.68 -1.50 -4.21", "Ru 3.35 0.82 -4.25", "Ru 3.37 -2.31 -2.23", "Ru -2.05 -2.29 -2.20", "Ru -2.06 2.48 -2.15", "Ru -0.77 4.68 -2.13", "Ru 3.36 2.49 -2.14", "Ru 2.08 4.68 -2.12", "Ru -2.04 0.82 -4.29", "Ru 4.81 -0.01 -2.14", "Ru -3.47 0.00 -2.14", "O 0.65 -3.93 -1.00", "O 0.66 5.49 -0.98"]}, "run_times": ["the ground state of a slab in VASP, in PBEsol and then RPBE and then r²SCAN (72 atoms): 1,836 s on 16 vCPUs (AMD EPYC).", "a core hole of a slab in VASP, in PBEsol and then RPBE and then r²SCAN, 7 runs (72 atoms): 1,079 to 2,154 s each on 16 vCPUs (AMD EPYC)."]}